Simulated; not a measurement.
{"formula": "CaVO3", "space_group": "P-1", "property": "magnetic ground state among collinear orders", "method": {"name": "r²SCAN+U (U = 1 eV on V)", "program": "dft", "known_error": "On oxides and halides with a U in our tests, it told rightly whether a magnet has a net moment or is an antiferromagnet in 158 of 184, missed measured ordered moments by 0.3 μB on average, and gave an order to 10 of 11 that really have none. Its competing phases and elements may have used one too. Put on one zero, their energies agreed within 0.13 meV per atom in nine of ten, but about one magnetic run in fifty ended in another state."}, "notes": ["The moments are spins alone, and a site's is that within a sphere whose radius is about 0.4 of its atom's shortest bond.", "A label such as O1 counts that element's sites, in the structure's order.", "A U can give moments to a compound with one d electron that really has none, as it does the metal SrVO₃, and VO₂, whose ions really pair."], "caution": "Some of these results are doubtful; see the notes after them.", "structure": {"cell": {"a": 5.181, "b": 5.254, "c": 5.745, "alpha": 62.97, "beta": 65.97, "gamma": 61.8}, "sites": [["Ca", "2i", 0.1436, 0.1322, 0.0939], ["V", "2i", 0.3544, 0.3322, 0.4599], ["O", "2i", 0.0826, 0.4678, 0.2763], ["O", "2i", 0.3088, 0.9367, 0.7155], ["O", "2i", 0.4925, 0.6859, 0.274]], "relaxed_in": "r²SCAN+U (U = 1 eV on V)", "starting_structure": "a calculated one from the Alexandria database"}, "values": {"magnetic_order": "ferromagnetic", "kind_of_order_is_decided_in_this_method": false, "net_moment_μB_per_formula_unit": 1.0, "magnetisation_T": 0.2, "site_moments_μB": {"V": 0.78, "O1": -0.05}, "list_of_orders": [{"order": "parallel spins", "energy_meV_per_magnetic_atom": 0}, {"order": "spins opposed in none of the V–V pairs at 2.97 Å, none at 3.07 Å, none at 3.17 Å and all at 4.57 Å", "energy_meV_per_magnetic_atom": 0.3}, {"order": "spins opposed in none of the V–V pairs at 2.97 Å, all at 3.07 Å, none at 3.17 Å and none at 4.57 Å", "energy_meV_per_magnetic_atom": 3.6}, {"order": "spins opposed in none of the V–V pairs at 2.97 Å, all at 3.07 Å, none at 3.17 Å and all at 4.57 Å", "energy_meV_per_magnetic_atom": 3.6}, {"order": "spins opposed in all of the V–V pairs at 2.97 Å, none at 3.07 Å, none at 3.17 Å and none at 4.57 Å", "energy_meV_per_magnetic_atom": 12.4}]}, "ground_state": {"method": "r²SCAN+U", "program": "dft", "energy_above_hull_meV_per_atom": 65}, "notes_on_the_results": {"notes": ["By their coarse meshes of k-points, the list's energies can be several meV off.", "The crystal lies 65 meV per atom above another structure of this formula, one from the Materials Project in space group P2_1/c.", "The magnetic order is undecided, since the lowest states are too close to rank with confidence. One of them has opposed spins and no net moment, and the values are for another.", "This is the lowest state found from 17 collinear starts. The list's distances and energies, per V, are from rougher runs with fewer k-points, on the structure relaxed from parallel spins. With the full k-points, and relaxed only where that promised a gain, the best other state lies 0.3 meV per V higher. The gap depends on the order: in r²SCAN+U and on the same k-points, another state, with opposed spins and no net moment, has a gap that is 0.12 eV wider. The list leaves out further states, from +5.0 up.", "The electrons with a U may settle in several states, and this is the lowest that a search found in this cell."]}}